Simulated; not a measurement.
{"material": "monolayer SnO on RuAl(110)", "family": "contacts to monolayer semiconductors", "design": {"channel": "SnO", "contact": "RuAl", "face": null}, "system": "monolayer SnO on RuAl(110)", "channel": "SnO", "contact": "RuAl", "contact_structure": "B2", "contact_face": "(110)", "method": "One unstrained sheet on a slab of the contact, relaxed in r²SCAN+rVV10 by our DFT code, with 0.1 eV of Gaussian smearing, from a structure that the learned potential PET-MAD had chosen and relaxed. The free sheet's HSE06 band edges, with spin–orbit shifts from r²SCAN in VASP, are placed by the electrostatic potential at the sheet's innermost atoms. The values are the cells' weighted mean.", "check_against_measurements": {"summary": "Against published spectra of 18 monolayers on clean conductors (such as those of Bruix et al.), hole barriers were 0.20 eV off (root mean square, and 0.64 at worst), and the change from one channel to another 0.13 eV off, while three monolayer transistors' electron barriers (Xing et al. and Liu et al.) were 0.16 to 0.63 eV under the calculated ones. The change from one contact to another is much less sure: in those spectra it was 0.23 eV off, no better than predicting no change (0.20), and in devices, mostly of thicker flakes that were calculated as one sheet, it was 0.34 eV off against 0.42, a gain that rests on one laboratory's series, with only 5 of 14 large calculated changes measured at half their size or more. One more measured contact gave no result, as its relaxation didn't settle. A later comparison, with one spectrum each of MoSSe, WSSe, PtTe₂, phosphorene, arsenene and PbI₂ (such as that of Sakano et al.), was worse: their hole barriers were 0.38 eV off (0.73 for phosphorene), and a change of channel 0.41 eV, against 0.73 for predicting none. Beyond those, only the dichalcogenides of Mo and W, PtSe₂, InSe and GaSe were compared. The other properties, the metallic compounds and most of the other contacts weren't.", "properties": {"electron barrier": {"bar": "missed, with an error of 0.23 eV in a change of contact in spectra, against 0.20 for predicting no change, though it met the bar in devices and, over all the spectra, for a change of channel", "least_change_taken_as_resolved": "0.45 eV"}, "hole barrier": {"bar": "missed, with an error of 0.23 eV in a change of contact in spectra, against 0.20 for predicting no change, though it met the bar in devices and, over all the spectra, for a change of channel", "least_change_taken_as_resolved": "0.45 eV"}}, "failed": {"a barrier's change between two contacts, against spectra": "an error in a change of 0.23 eV, against a bar of 0.40 and 0.20 for predicting no change, though it beat that against devices"}}, "limits": "This is an ideal, clean and static contact to an undoped sheet, unlike a metal that is evaporated straight onto one. The free sheet's edges are moved rigidly, which leaves out the contact's screening of the gap and the mixing of their states. Barriers read from transistors can be far lower. Only pure Fe, Co and Ni have spin, and no charge density wave is looked for, though a contact's free top layer can relax into one. The sheet can shift one thin slab's work function by up to about 0.3 eV.", "caution": "Some of these results are doubtful; see the notes after them.", "definitions": "The electron barrier is the sheet's conduction edge less the Fermi level, and the hole barrier the Fermi level less its valence edge. The spacing is between the two facing planes of atoms. The work of separation parts the two without letting either relax.", "free_sheet": {"structure": "litharge type", "lattice_A": [3.755, 3.755], "ionisation_energy_eV": 6.131, "electron_affinity_eV": 2.143}, "values": {"electron_barrier_eV": 1.987, "hole_barrier_eV": 2.002, "work_function_of_slab_underside_eV": 4.848, "vacuum_level_change_on_adding_sheet_eV": -0.67, "rigid_work_of_separation_J_per_m2": 2.126, "spacing_between_outer_planes_A": 2.4}, "cells": [{"contact_thickness": "5 planes", "contact_strains": [0.0301, -0.0288], "area_A2": 112.79, "weight": 0.5, "values": {"electron_barrier_eV": 1.979, "hole_barrier_eV": 2.01, "work_function_of_slab_underside_eV": 4.84, "vacuum_level_change_on_adding_sheet_eV": -0.669, "rigid_work_of_separation_J_per_m2": 2.137, "spacing_between_outer_planes_A": 2.399}, "largest_force_eV_per_A": 0.023, "structure_from_learned_potential": {"cell_A": [[7.51, 0.0, 0.0], [0.0, 15.019, 0.0], [0.0, 0.0, 27.257]], "symbols": ["Sn", "Sn", "O", "O", "Sn", "Sn", "O", "O", "Sn", "Sn", "O", "O", "Sn", "Sn", "O", "O", "Sn", "Sn", "O", "O", "Sn", "Sn", "O", "O", "Sn", "Sn", "O", "O", "Sn", "Sn", "O", "O", "Ru", "Ru", "Ru", "Ru", "Ru", "Ru", "Ru", "Ru", "Ru", "Al", "Al", "Al", "Al", "Al", "Al", "Al", "Al", "Al", "Ru", "Ru", "Ru", "Ru", "Ru", "Ru", "Ru", "Ru", "Ru", "Al", "Al", "Al", "Al", "Al", "Al", "Al", "Al", "Al", "Ru", "Ru", "Ru", "Ru", "Ru", "Ru", "Ru", "Ru", "Ru", "Al", "Al", "Al", "Al", "Al", "Al", "Al", "Al", "Al", "Ru", "Ru", "Ru", "Ru", "Ru", "Ru", "Ru", "Ru", "Ru", "Al", "Al", "Al", "Al", "Al", "Al", "Al", "Al", "Al", "Ru", "Ru", "Ru", "Ru", "Ru", "Ru", "Ru", "Ru", "Ru", "Al", "Al", "Al", "Al", "Al", "Al", "Al", "Al", "Al"], "positions_A": [[6.199, 0.563, 20.164], [8.321, 2.151, 17.864], [6.341, 2.304, 18.776], [8.189, 0.402, 19.205], [6.26, 4.176, 19.945], [8.304, 6.021, 17.748], [6.18, 6.048, 18.779], [8.248, 4.16, 18.886], [6.319, 7.792, 20.164], [8.074, 9.819, 17.857], [6.304, 9.747, 19.122], [8.128, 7.879, 18.888], [6.255, 11.687, 20.209], [8.064, 13.699, 17.898], [6.208, 13.629, 19.121], [8.081, 11.788, 18.95], [10.127, 0.358, 20.251], [11.712, 2.338, 17.747], [10.037, 2.255, 19.23], [11.894, 0.482, 18.891], [10.013, 4.18, 20.257], [11.705, 6.206, 17.862], [9.983, 6.102, 19.223], [11.777, 4.197, 18.887], [9.897, 7.997, 20.249], [11.962, 9.672, 17.897], [9.961, 9.826, 18.886], [11.837, 7.951, 19.207], [10.016, 11.686, 20.074], [11.95, 13.562, 17.856], [10.066, 13.548, 18.889], [11.943, 11.586, 18.941], [0.055, -0.068, 15.609], [2.419, 1.752, 15.718], [0.01, 5.036, 15.434], [4.996, 3.31, 15.433], [2.583, 6.589, 15.715], [0.036, 10.023, 15.438], [4.948, 8.412, 15.614], [2.503, 11.682, 15.418], [4.972, 13.342, 15.439], [-0.035, 12.487, 15.306], [2.532, 14.229, 15.334], [-0.072, 2.512, 15.26], [5.043, 0.792, 15.321], [2.502, 4.171, 15.325], [-0.041, 7.555, 15.322], [5.075, 5.832, 15.261], [2.473, 9.133, 15.335], [5.039, 10.876, 15.304], [1.252, 13.351, 13.295], [3.755, 0.0, 13.295], [1.252, 3.338, 13.295], [6.258, 1.669, 13.295], [3.755, 5.006, 13.295], [1.252, 8.344, 13.295], [6.258, 6.675, 13.295], [3.755, 10.013, 13.295], [6.258, 11.682, 13.295], [1.252, 10.847, 13.331], [3.755, 12.516, 13.331], [1.252, 0.834, 13.331], [6.258, 14.185, 13.331], [3.755, 2.503, 13.331], [1.252, 5.841, 13.331], [6.258, 4.172, 13.331], [3.755, 7.51, 13.331], [6.258, 9.179, 13.331], [2.503, 11.682, 11.201], [5.006, 13.351, 11.201], [2.503, 1.669, 11.201], [0.0, 15.02, 11.201], [5.006, 3.338, 11.201], [2.503, 6.675, 11.201], [0.0, 5.006, 11.201], [5.006, 8.344, 11.201], [0.0, 10.013, 11.201], [2.503, 9.179, 11.195], [5.006, 10.847, 11.195], [2.503, 14.185, 11.195], [0.0, 12.516, 11.195], [5.006, 0.834, 11.195], [2.503, 4.172, 11.195], [0.0, 2.503, 11.195], [5.006, 5.841, 11.195], [7.51, 7.51, 11.195], [3.755, 10.013, 9.106], [6.258, 11.682, 9.106], [3.755, 15.02, 9.106], [1.252, 13.351, 9.106], [6.258, 1.669, 9.106], [3.755, 5.006, 9.106], [1.252, 3.338, 9.106], [6.258, 6.675, 9.106], [1.252, 8.344, 9.106], [3.755, 7.51, 9.084], [6.258, 9.179, 9.084], [3.755, 12.516, 9.084], [1.252, 10.847, 9.084], [6.258, 14.185, 9.084], [3.755, 2.503, 9.084], [1.252, 0.834, 9.084], [6.258, 4.172, 9.084], [1.252, 5.841, 9.084], [5.006, 8.344, 7.0], [0.0, 10.013, 7.0], [5.006, 13.351, 7.0], [2.503, 11.682, 7.0], [0.0, 0.0, 7.0], [5.006, 3.338, 7.0], [2.503, 1.669, 7.0], [0.0, 5.006, 7.0], [2.503, 6.675, 7.0], [5.006, 5.841, 7.033], [0.0, 7.51, 7.033], [5.006, 10.847, 7.033], [2.503, 9.179, 7.033], [0.0, 12.516, 7.033], [5.006, 0.834, 7.033], [2.503, 14.185, 7.033], [7.51, 2.503, 7.033], [2.503, 4.172, 7.033]]}, "structure_after_dft": {"cell_A": [[7.51, 0.0, 0.0], [0.0, 15.019, 0.0], [0.0, 0.0, 27.257]], "symbols": ["Sn", "Sn", "O", "O", "Sn", "Sn", "O", "O", "Sn", "Sn", "O", "O", "Sn", "Sn", "O", "O", "Sn", "Sn", "O", "O", "Sn", "Sn", "O", "O", "Sn", "Sn", "O", "O", "Sn", "Sn", "O", "O", "Ru", "Ru", "Ru", "Ru", "Ru", "Ru", "Ru", "Ru", "Ru", "Al", "Al", "Al", "Al", "Al", "Al", "Al", "Al", "Al", "Ru", "Ru", "Ru", "Ru", "Ru", "Ru", "Ru", "Ru", "Ru", "Al", "Al", "Al", "Al", "Al", "Al", "Al", "Al", "Al", "Ru", "Ru", "Ru", "Ru", "Ru", "Ru", "Ru", "Ru", "Ru", "Al", "Al", "Al", "Al", "Al", "Al", "Al", "Al", "Al", "Ru", "Ru", "Ru", "Ru", "Ru", "Ru", "Ru", "Ru", "Ru", "Al", "Al", "Al", "Al", "Al", "Al", "Al", "Al", "Al", "Ru", "Ru", "Ru", "Ru", "Ru", "Ru", "Ru", "Ru", "Ru", "Al", "Al", "Al", "Al", "Al", "Al", "Al", "Al", "Al"], "positions_A": [[6.188, 0.585, 20.179], [8.243, 1.808, 17.718], [6.552, 2.246, 18.825], [8.164, 0.174, 19.265], [6.259, 4.173, 19.878], [8.45, 6.059, 17.692], [5.961, 6.099, 18.827], [8.227, 4.453, 18.921], [6.329, 7.76, 20.179], [8.089, 9.807, 17.861], [6.418, 9.769, 19.15], [8.145, 7.801, 18.873], [6.259, 11.683, 20.26], [7.965, 13.616, 17.906], [6.1, 13.596, 19.15], [8.069, 11.838, 18.99], [10.1, 0.355, 20.235], [11.582, 2.286, 17.694], [9.799, 2.189, 19.095], [11.881, 0.542, 18.874], [10.013, 4.173, 20.143], [11.786, 6.548, 17.714], [10.23, 6.157, 19.089], [11.801, 3.884, 18.931], [9.926, 7.99, 20.234], [12.064, 9.751, 17.906], [9.883, 9.85, 18.917], [11.863, 8.174, 19.265], [10.013, 11.682, 20.101], [11.937, 13.558, 17.862], [10.142, 13.514, 18.915], [11.957, 11.527, 18.991], [0.066, -0.045, 15.665], [2.461, 1.732, 15.61], [0.014, 5.02, 15.423], [4.992, 3.323, 15.423], [2.545, 6.614, 15.607], [0.027, 10.032, 15.432], [4.94, 8.389, 15.666], [2.503, 11.682, 15.408], [4.979, 13.332, 15.432], [-0.031, 12.497, 15.265], [2.539, 14.229, 15.296], [-0.073, 2.525, 15.21], [5.055, 0.791, 15.302], [2.504, 4.172, 15.298], [-0.049, 7.553, 15.302], [5.08, 5.818, 15.21], [2.467, 9.135, 15.296], [5.037, 10.867, 15.264], [1.252, 13.351, 13.257], [3.755, 0.0, 13.257], [1.252, 3.338, 13.257], [6.258, 1.669, 13.257], [3.755, 5.006, 13.257], [1.252, 8.344, 13.257], [6.258, 6.675, 13.257], [3.755, 10.013, 13.257], [6.258, 11.682, 13.257], [1.252, 10.847, 13.347], [3.755, 12.516, 13.347], [1.252, 0.834, 13.347], [6.258, 14.185, 13.347], [3.755, 2.503, 13.347], [1.252, 5.841, 13.347], [6.258, 4.172, 13.347], [3.755, 7.51, 13.347], [6.258, 9.179, 13.347], [2.503, 11.682, 11.221], [5.006, 13.351, 11.221], [2.503, 1.669, 11.221], [0.0, 15.02, 11.221], [5.006, 3.338, 11.221], [2.503, 6.675, 11.221], [0.0, 5.006, 11.221], [5.006, 8.344, 11.221], [0.0, 10.013, 11.221], [2.503, 9.179, 11.169], [5.006, 10.847, 11.169], [2.503, 14.185, 11.169], [0.0, 12.516, 11.169], [5.006, 0.834, 11.169], [2.503, 4.172, 11.169], [0.0, 2.503, 11.169], [5.006, 5.841, 11.169], [7.51, 7.51, 11.169], [3.755, 10.013, 9.096], [6.258, 11.682, 9.096], [3.755, 15.02, 9.096], [1.252, 13.351, 9.096], [6.258, 1.669, 9.096], [3.755, 5.006, 9.096], [1.252, 3.338, 9.096], [6.258, 6.675, 9.096], [1.252, 8.344, 9.096], [3.755, 7.51, 9.124], [6.258, 9.179, 9.124], [3.755, 12.516, 9.124], [1.252, 10.847, 9.124], [6.258, 14.185, 9.124], [3.755, 2.503, 9.124], [1.252, 0.834, 9.124], [6.258, 4.172, 9.124], [1.252, 5.841, 9.124], [5.006, 8.344, 7.023], [0.0, 10.013, 7.023], [5.006, 13.351, 7.023], [2.503, 11.682, 7.023], [0.0, 0.0, 7.023], [5.006, 3.338, 7.023], [2.503, 1.669, 7.023], [0.0, 5.006, 7.023], [2.503, 6.675, 7.023], [5.006, 5.841, 7.018], [0.0, 7.51, 7.018], [5.006, 10.847, 7.018], [2.503, 9.179, 7.018], [0.0, 12.516, 7.018], [5.006, 0.834, 7.018], [2.503, 14.185, 7.018], [7.51, 2.503, 7.018], [2.503, 4.172, 7.018]]}}, {"contact_thickness": "6 planes", "contact_strains": [0.0301, -0.0288], "area_A2": 112.79, "weight": 0.5, "values": {"electron_barrier_eV": 1.995, "hole_barrier_eV": 1.994, "work_function_of_slab_underside_eV": 4.857, "vacuum_level_change_on_adding_sheet_eV": -0.671, "rigid_work_of_separation_J_per_m2": 2.115, "spacing_between_outer_planes_A": 2.4}, "largest_force_eV_per_A": 0.021, "structure_from_learned_potential": {"cell_A": [[7.51, 0.0, 0.0], [0.0, 15.019, 0.0], [0.0, 0.0, 29.361]], "symbols": ["Sn", "Sn", "O", "O", "Sn", "Sn", "O", "O", "Sn", "Sn", "O", "O", "Sn", "Sn", "O", "O", "Sn", "Sn", "O", "O", "Sn", "Sn", "O", "O", "Sn", "Sn", "O", "O", "Sn", "Sn", "O", "O", "Ru", "Ru", "Ru", "Ru", "Ru", "Ru", "Ru", "Ru", "Ru", "Al", "Al", "Al", "Al", "Al", "Al", "Al", "Al", "Al", "Ru", "Ru", "Ru", "Ru", "Ru", "Ru", "Ru", "Ru", "Ru", "Al", "Al", "Al", "Al", "Al", "Al", "Al", "Al", "Al", "Ru", "Ru", "Ru", "Ru", "Ru", "Ru", "Ru", "Ru", "Ru", "Al", "Al", "Al", "Al", "Al", "Al", "Al", "Al", "Al", "Ru", "Ru", "Ru", "Ru", "Ru", "Ru", "Ru", "Ru", "Ru", "Al", "Al", "Al", "Al", "Al", "Al", "Al", "Al", "Al", "Ru", "Ru", "Ru", "Ru", "Ru", "Ru", "Ru", "Ru", "Ru", "Al", "Al", "Al", "Al", "Al", "Al", "Al", "Al", "Al", "Ru", "Ru", "Ru", "Ru", "Ru", "Ru", "Ru", "Ru", "Ru", "Al", "Al", "Al", "Al", "Al", "Al", "Al", "Al", "Al"], "positions_A": [[4.893, 9.667, 22.356], [6.958, 11.344, 20.004], [4.957, 11.5, 20.997], [6.832, 9.625, 21.314], [5.012, 13.358, 22.184], [6.943, 15.232, 19.965], [5.06, 15.218, 20.999], [6.94, 13.26, 21.05], [5.12, 17.051, 22.358], [6.706, 19.027, 19.855], [5.031, 18.946, 21.335], [6.888, 17.172, 21.0], [5.009, 20.872, 22.361], [6.702, 22.9, 19.966], [4.981, 22.794, 21.324], [6.772, 20.887, 20.991], [8.824, 9.463, 22.271], [10.579, 11.492, 19.966], [8.807, 11.418, 21.23], [10.633, 9.549, 20.996], [8.76, 13.36, 22.317], [10.568, 15.37, 20.005], [8.714, 15.302, 21.227], [10.585, 13.458, 21.06], [8.704, 17.254, 22.27], [10.824, 18.843, 19.97], [8.845, 18.996, 20.879], [10.693, 17.093, 21.312], [8.762, 20.867, 22.05], [10.809, 22.713, 19.855], [8.683, 22.739, 20.884], [10.752, 20.852, 20.994], [-0.034, -0.008, 17.548], [2.558, 1.601, 17.714], [-0.01, 4.979, 17.541], [4.923, 3.421, 17.823], [2.512, 6.704, 17.543], [-0.058, 10.081, 17.722], [5.086, 8.259, 17.818], [2.539, 11.692, 17.548], [5.007, 13.351, 17.529], [0.032, 12.546, 17.409], [2.469, 14.156, 17.411], [0.036, 2.461, 17.427], [5.035, 0.877, 17.439], [2.433, 4.18, 17.365], [0.068, 7.501, 17.365], [5.006, 5.84, 17.43], [2.462, 9.224, 17.427], [4.976, 10.803, 17.44], [1.252, 13.351, 15.4], [3.755, 0.0, 15.4], [1.252, 3.338, 15.4], [6.258, 1.669, 15.4], [3.755, 5.006, 15.4], [1.252, 8.344, 15.4], [6.258, 6.675, 15.4], [3.755, 10.013, 15.4], [6.258, 11.682, 15.4], [1.252, 10.847, 15.445], [3.755, 12.516, 15.445], [1.252, 0.834, 15.445], [6.258, 14.185, 15.445], [3.755, 2.503, 15.445], [1.252, 5.841, 15.445], [6.258, 4.172, 15.445], [3.755, 7.51, 15.445], [6.258, 9.179, 15.445], [2.503, 11.682, 13.323], [5.006, 13.351, 13.323], [2.503, 1.669, 13.323], [0.0, 15.02, 13.323], [5.006, 3.338, 13.323], [2.503, 6.675, 13.323], [0.0, 5.006, 13.323], [5.006, 8.344, 13.323], [0.0, 10.013, 13.323], [2.503, 9.179, 13.292], [5.006, 10.847, 13.292], [2.503, 14.185, 13.292], [0.0, 12.516, 13.292], [5.006, 0.834, 13.292], [2.503, 4.172, 13.292], [0.0, 2.503, 13.292], [5.006, 5.841, 13.292], [7.51, 7.51, 13.292], [3.755, 10.013, 11.189], [6.258, 11.682, 11.189], [3.755, 15.02, 11.189], [1.252, 13.351, 11.189], [6.258, 1.669, 11.189], [3.755, 5.006, 11.189], [1.252, 3.338, 11.189], [6.258, 6.675, 11.189], [1.252, 8.344, 11.189], [3.755, 7.51, 11.221], [6.258, 9.179, 11.221], [3.755, 12.516, 11.221], [1.252, 10.847, 11.221], [6.258, 14.185, 11.221], [3.755, 2.503, 11.221], [1.252, 0.834, 11.221], [6.258, 4.172, 11.221], [1.252, 5.841, 11.221], [5.006, 8.344, 9.118], [0.0, 10.013, 9.118], [5.006, 13.351, 9.118], [2.503, 11.682, 9.118], [0.0, 0.0, 9.118], [5.006, 3.338, 9.118], [2.503, 1.669, 9.118], [0.0, 5.006, 9.118], [2.503, 6.675, 9.118], [5.006, 5.841, 9.075], [0.0, 7.51, 9.075], [5.006, 10.847, 9.075], [2.503, 9.179, 9.075], [0.0, 12.516, 9.075], [5.006, 0.834, 9.075], [2.503, 14.185, 9.075], [7.51, 2.503, 9.075], [2.503, 4.172, 9.075], [6.258, 6.675, 7.0], [1.252, 8.344, 7.0], [6.258, 11.682, 7.0], [3.755, 10.013, 7.0], [1.252, 13.351, 7.0], [6.258, 1.669, 7.0], [3.755, 15.02, 7.0], [1.252, 3.338, 7.0], [3.755, 5.006, 7.0], [6.258, 4.172, 7.042], [1.252, 5.841, 7.042], [6.258, 9.179, 7.042], [3.755, 7.51, 7.042], [1.252, 10.847, 7.042], [6.258, 14.185, 7.042], [3.755, 12.516, 7.042], [1.252, 0.834, 7.042], [3.755, 2.503, 7.042]]}, "structure_after_dft": {"cell_A": [[7.51, 0.0, 0.0], [0.0, 15.019, 0.0], [0.0, 0.0, 29.361]], "symbols": ["Sn", "Sn", "O", "O", "Sn", "Sn", "O", "O", "Sn", "Sn", "O", "O", "Sn", "Sn", "O", "O", "Sn", "Sn", "O", "O", "Sn", "Sn", "O", "O", "Sn", "Sn", "O", "O", "Sn", "Sn", "O", "O", "Ru", "Ru", "Ru", "Ru", "Ru", "Ru", "Ru", "Ru", "Ru", "Al", "Al", "Al", "Al", "Al", "Al", "Al", "Al", "Al", "Ru", "Ru", "Ru", "Ru", "Ru", "Ru", "Ru", "Ru", "Ru", "Al", "Al", "Al", "Al", "Al", "Al", "Al", "Al", "Al", "Ru", "Ru", "Ru", "Ru", "Ru", "Ru", "Ru", "Ru", "Ru", "Al", "Al", "Al", "Al", "Al", "Al", "Al", "Al", "Al", "Ru", "Ru", "Ru", "Ru", "Ru", "Ru", "Ru", "Ru", "Ru", "Al", "Al", "Al", "Al", "Al", "Al", "Al", "Al", "Al", "Ru", "Ru", "Ru", "Ru", "Ru", "Ru", "Ru", "Ru", "Ru", "Al", "Al", "Al", "Al", "Al", "Al", "Al", "Al", "Al", "Ru", "Ru", "Ru", "Ru", "Ru", "Ru", "Ru", "Ru", "Ru", "Al", "Al", "Al", "Al", "Al", "Al", "Al", "Al", "Al"], "positions_A": [[4.918, 9.656, 22.35], [7.053, 11.415, 20.02], [4.877, 11.517, 21.029], [6.853, 9.84, 21.378], [5.006, 13.35, 22.211], [6.931, 15.229, 19.975], [5.134, 15.184, 21.027], [6.951, 13.197, 21.101], [5.095, 17.043, 22.352], [6.572, 18.976, 19.805], [4.793, 18.876, 21.219], [6.875, 17.231, 20.986], [5.005, 20.859, 22.259], [6.773, 23.232, 19.826], [5.222, 22.844, 21.211], [6.793, 20.569, 21.047], [8.831, 9.423, 22.288], [10.593, 11.473, 19.975], [8.919, 11.436, 21.259], [10.647, 9.466, 20.984], [8.762, 13.351, 22.369], [10.474, 15.29, 20.021], [8.606, 15.266, 21.26], [10.572, 13.506, 21.099], [8.692, 17.276, 22.289], [10.753, 18.502, 19.83], [9.057, 18.934, 20.932], [10.669, 16.865, 21.379], [8.765, 20.861, 21.984], [10.961, 22.744, 19.8], [8.46, 22.786, 20.932], [10.734, 21.135, 21.024], [-0.031, -0.02, 17.543], [2.563, 1.623, 17.768], [-0.001, 4.995, 17.534], [4.969, 3.4, 17.722], [2.504, 6.686, 17.533], [-0.06, 10.061, 17.768], [5.044, 8.283, 17.717], [2.534, 11.703, 17.543], [5.006, 13.351, 17.512], [0.036, 12.537, 17.379], [2.466, 14.166, 17.38], [0.048, 2.46, 17.417], [5.042, 0.882, 17.411], [2.438, 4.188, 17.324], [0.066, 7.493, 17.324], [5.007, 5.841, 17.414], [2.455, 9.222, 17.417], [4.97, 10.801, 17.41], [1.252, 13.351, 15.376], [3.755, 0.0, 15.376], [1.252, 3.338, 15.376], [6.258, 1.669, 15.376], [3.755, 5.006, 15.376], [1.252, 8.344, 15.376], [6.258, 6.675, 15.376], [3.755, 10.013, 15.376], [6.258, 11.682, 15.376], [1.252, 10.847, 15.45], [3.755, 12.516, 15.45], [1.252, 0.834, 15.45], [6.258, 14.185, 15.45], [3.755, 2.503, 15.45], [1.252, 5.841, 15.45], [6.258, 4.172, 15.45], [3.755, 7.51, 15.45], [6.258, 9.179, 15.45], [2.503, 11.682, 13.325], [5.006, 13.351, 13.325], [2.503, 1.669, 13.325], [0.0, 15.02, 13.325], [5.006, 3.338, 13.325], [2.503, 6.675, 13.325], [0.0, 5.006, 13.325], [5.006, 8.344, 13.325], [0.0, 10.013, 13.325], [2.503, 9.179, 13.288], [5.006, 10.847, 13.288], [2.503, 14.185, 13.288], [0.0, 12.516, 13.288], [5.006, 0.834, 13.288], [2.503, 4.172, 13.288], [0.0, 2.503, 13.288], [5.006, 5.841, 13.288], [7.51, 7.51, 13.288], [3.755, 10.013, 11.191], [6.258, 11.682, 11.191], [3.755, 15.02, 11.191], [1.252, 13.351, 11.191], [6.258, 1.669, 11.191], [3.755, 5.006, 11.191], [1.252, 3.338, 11.191], [6.258, 6.675, 11.191], [1.252, 8.344, 11.191], [3.755, 7.51, 11.224], [6.258, 9.179, 11.224], [3.755, 12.516, 11.224], [1.252, 10.847, 11.224], [6.258, 14.185, 11.224], [3.755, 2.503, 11.224], [1.252, 0.834, 11.224], [6.258, 4.172, 11.224], [1.252, 5.841, 11.224], [5.006, 8.344, 9.133], [0.0, 10.013, 9.133], [5.006, 13.351, 9.133], [2.503, 11.682, 9.133], [0.0, 0.0, 9.133], [5.006, 3.338, 9.133], [2.503, 1.669, 9.133], [0.0, 5.006, 9.133], [2.503, 6.675, 9.133], [5.006, 5.841, 9.098], [0.0, 7.51, 9.098], [5.006, 10.847, 9.098], [2.503, 9.179, 9.098], [0.0, 12.516, 9.098], [5.006, 0.834, 9.098], [2.503, 14.185, 9.098], [7.51, 2.503, 9.098], [2.503, 4.172, 9.098], [6.258, 6.675, 7.021], [1.252, 8.344, 7.021], [6.258, 11.682, 7.021], [3.755, 10.013, 7.021], [1.252, 13.351, 7.021], [6.258, 1.669, 7.021], [3.755, 15.02, 7.021], [1.252, 3.338, 7.021], [3.755, 5.006, 7.021], [6.258, 4.172, 7.048], [1.252, 5.841, 7.048], [6.258, 9.179, 7.048], [3.755, 7.51, 7.048], [1.252, 10.847, 7.048], [6.258, 14.185, 7.048], [3.755, 12.516, 7.048], [1.252, 0.834, 7.048], [3.755, 2.503, 7.048]]}}], "notes_on_the_results": {"notes": ["a bond in the sheet has changed by over 10%, so the barriers only say where the free sheet's edges would lie"]}, "run_times": ["starting structure from the learned potential PET-MAD, 2 runs (122 to 140 atoms): 80 to 143 s each on 16 vCPUs (AMD EPYC).", "r²SCAN+rVV10 relaxation in our DFT code, 2 runs (122 to 140 atoms): 1,307 to 1,508 s each on 60 vCPUs (AMD EPYC).", "r²SCAN+rVV10 single point in our DFT code, 2 runs (122 to 140 atoms): 144 to 181 s each on 60 vCPUs (AMD EPYC).", "r²SCAN+rVV10 single points on the whole and its two parts in our DFT code, 2 runs (122 to 140 atoms): 300 to 585 s each on 60 vCPUs (Intel Xeon)."]}